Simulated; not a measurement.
{"material": "KTaO₃/LaAl₀.₅Ga₀.₅O₃ on LaGaO₃(001)", "family": "junctions of perovskite oxides", "design": {"substrate": "LaGaO3", "face": "001", "first": "KTaO3", "second": "LaAl0.5Ga0.5O3"}, "junction": "KTaO₃/LaAl₀.₅Ga₀.₅O₃ on LaGaO₃(001)", "structure": "perovskite", "substrate": "LaGaO₃", "face": "(001)", "method": {"program": "dft", "version": "0.2.0 for most permittivities and relaxations of superlattices", "settings": "PAW at 520 eV. Each layer is relaxed in r²SCAN as a strained bulk crystal. Its band edges are those of a dielectric-dependent hybrid, which is PBE0 with its share of exact exchange set once to the inverse of the layer's electronic permittivity in r²SCAN. r²SCAN adds the shifts from a finer k-mesh and from spin–orbit coupling. The potentials at the atoms of an r²SCAN superlattice line up the two layers, whose middles are held while the interfaces relax, and the barriers are the mean of its two interfaces'."}, "check_against_measurements": {"summary": "The barrier for holes was compared with five measured junctions (Schafranek et al., 2011; Treske et al., 2015; Baniecki et al., 2017; Kim et al., 2019; Hoffmann et al., 2026), which are too few for a verdict. Two of the five are photoemission values that their authors think 0.3 and 0.4 eV too small, and two more junctions were left out since laboratories disagree. Its mean error was 0.58 eV in a value, more than the measured values' mean size of 0.34 eV, and 0.43 eV in a change between two junctions, which beats predicting no change (0.73 eV) only through one of the five. Two barriers calculated as 1.1 eV were measured as 0.16 and 0.30 eV, and one calculated as −0.54 eV as 0.15 eV. HSE06, which hadn't been chosen beforehand, did better on the same five, with 0.37 eV in a value and 0.16 eV in a change. The barrier for electrons did worse than predicting no change, with a mean error of 1.2 eV on six junctions, whose values were derived from valence offsets and gaps, or from tunnelling fits that their authors call underestimates (Kim et al., 2017 and 2019; Cho et al., 2021). Alloys and the gaps are unchecked.", "properties": {"barrier for holes": {"bar": "missed, with too few cases, an error in a change of 0.43 eV, against a bar of 0.35 and 0.73 for predicting no change, and an error in a value of 0.58 eV, against a bar of 0.17", "least_change_taken_as_resolved": "0.75 eV"}}, "failed": {"barrier for electrons": "an error in a change of 0.83 eV, against a bar of 0.13 and 0.27 for predicting no change"}}, "warnings": "An alloy is one small ordered cell, the interfaces are undoped, and the atoms don't vibrate. Whether a layer could be grown, or would relax its strain, separate or take another structure, is untested. Each bulk layer keeps a centre of inversion, so a ferroelectric is calculated unpolarised. The superlattice's free planes can polarise. In five junctions with a titanate, barring their moves in the plane changed the r²SCAN line-up by up to 0.05 eV. Relaxed in the DFT code's r²SCAN, eleven alloys' lattice constants lay from 0.1% below to 0.8% above the interpolated ones, so an alloy's strains can be out by that much. Two B cations in equal amounts are in rock-salt order, whose gap may be far from a random alloy's. The layers share an AO plane at one interface and a BO₂ plane at the other, and the barriers are the mean of the two. Those planes leave no charge even where the cations' valences differ, so any electron gas is left out.", "definitions": "The barrier for electrons is the second layer's conduction edge less the first's, and that for holes is the first's valence edge less the second's. Of the four methods, the last is the result, and the only one that the check against measurements speaks of. The substrate only sets the lattice in the plane. Strain is positive under tension, against a lattice that in an alloy is interpolated linearly between calculated ones.", "barriers_from_the_first_layer_into_the_second_eV": {"r²SCAN": {"electrons": 1.936, "holes": -0.392}, "HSE06": {"electrons": 1.843, "holes": -0.335}, "dielectric-dependent hybrid": {"electrons": 1.892, "holes": -0.236}, "that hybrid with spin–orbit coupling": {"electrons": 2.04, "holes": -0.238}}, "calculated_alignment": "staggered (type II)", "layers": [{"material": "KTaO₃", "is_an_ordered_model_of_an_alloy": false, "strains_along_the_cell_vectors_in_the_plane_percent": [-2.37, -2.37], "principal_strains_in_the_plane_percent": [-2.37, -2.37], "strain_along_the_growth_percent": 0.9, "mean_bonds_A": {"Ta–O": 1.969}, "mean_B_O_B_angles_degrees": {"in the plane": 179.7, "across the plane": 179.9}, "electronic_permittivity_r2scan": 4.85, "share_of_exact_exchange": 0.206, "orbitals_of_the_edges_r2scan": {"valence": {"O 2p": 0.999}, "conduction": {"Ta 5d": 1.0}}, "gap_eV": {"r²SCAN": 2.686, "HSE06": 3.647, "dielectric-dependent hybrid": 4.006, "that hybrid with spin–orbit coupling": 3.861}, "structure_before_relaxing_A": {"symbols": ["O", "O", "O", "O", "O", "O", "O", "O", "O", "O", "O", "O", "Ta", "Ta", "Ta", "Ta", "K", "K", "K", "K"], "cell": [[5.509, 0.0, 0.0], [0.0, 5.509, 0.0], [0.0, 0.0, 8.095902]], "positions": [[1.239525, 1.514975, -0.202408], [3.994025, 1.239525, 0.202408], [1.514975, 4.269475, -0.202408], [4.269475, 3.994025, 0.202408], [0.275436, 0.0, 2.023976], [2.479064, 2.7545, 2.023976], [1.239525, 1.514975, 4.250359], [3.994025, 1.239525, 3.845543], [1.514975, 4.269475, 4.250359], [4.269475, 3.994025, 3.845543], [-0.275436, 0.0, 6.071927], [3.029936, 2.7545, 6.071927], [0.0, 0.0, 0.0], [2.7545, 2.7545, 0.0], [0.0, 0.0, 4.047951], [2.7545, 2.7545, 4.047951], [2.7545, 0.0, 2.023976], [0.0, 2.7545, 2.023976], [2.7545, 0.0, 6.071927], [0.0, 2.7545, 6.071927]]}, "structure_after_relaxing_A": {"symbols": ["O", "O", "O", "O", "O", "O", "O", "O", "O", "O", "O", "O", "Ta", "Ta", "Ta", "Ta", "K", "K", "K", "K"], "cell": [[5.509, 0.0, 0.0], [0.0, 5.509, 0.0], [0.0, 0.0, 8.051858]], "positions": [[1.374094, 1.380402, 8.050856], [4.128594, 1.374098, 0.001003], [1.380406, 4.134902, 8.050856], [4.134906, 4.128598, 0.001003], [0.001052, 0.000181, 2.012965], [2.753448, 2.754681, 2.012965], [1.374094, 1.380402, 4.026932], [4.128594, 1.374098, 4.024926], [1.380406, 4.134902, 4.026932], [4.134906, 4.128598, 4.024926], [5.507948, -0.000181, 6.038894], [2.755552, 2.754319, 6.038894], [0.0, 0.0, 0.0], [2.7545, 2.7545, 0.0], [0.0, 0.0, 4.025929], [2.7545, 2.7545, 4.025929], [2.754632, -6e-06, 2.012965], [-0.000132, 2.754494, 2.012965], [2.754368, 6e-06, 6.038894], [0.000132, 2.754506, 6.038894]]}}, {"material": "LaAl₀.₅Ga₀.₅O₃", "is_an_ordered_model_of_an_alloy": true, "strains_along_the_cell_vectors_in_the_plane_percent": [1.34, 1.34], "principal_strains_in_the_plane_percent": [1.34, 1.34], "strain_along_the_growth_percent": -1.37, "mean_bonds_A": {"Al–O": 1.915, "Ga–O": 1.985}, "mean_B_O_B_angles_degrees": {"in the plane": 165.9, "across the plane": 160.0}, "electronic_permittivity_r2scan": 4.49, "share_of_exact_exchange": 0.223, "orbitals_of_the_edges_r2scan": {"valence": {"O 2p": 0.94, "La 5p": 0.011, "La 5d": 0.04, "La 4f": 0.007}, "conduction": {"O 2s": 0.052, "O 2p": 0.034, "Al 3s": 0.005, "Ga 4s": 0.01, "La 5d": 0.846, "La 4f": 0.052}}, "gap_eV": {"r²SCAN": 4.23, "HSE06": 5.156, "dielectric-dependent hybrid": 5.662, "that hybrid with spin–orbit coupling": 5.663}, "structure_before_relaxing_A": {"symbols": ["O", "O", "O", "O", "O", "O", "O", "O", "O", "O", "O", "O", "Al", "Ga", "Ga", "Al", "La", "La", "La", "La"], "cell": [[5.509, 0.0, 0.0], [0.0, 5.509, 0.0], [0.0, 0.0, 7.625721]], "positions": [[1.239525, 1.514975, -0.19066], [3.994025, 1.239525, 0.19066], [1.514975, 4.269475, -0.19066], [4.269475, 3.994025, 0.19066], [0.275426, 0.0, 1.90643], [2.479074, 2.7545, 1.90643], [1.239525, 1.514975, 4.00352], [3.994025, 1.239525, 3.622201], [1.514975, 4.269475, 4.00352], [4.269475, 3.994025, 3.622201], [-0.275426, 0.0, 5.71929], [3.029926, 2.7545, 5.71929], [0.0, 0.0, 0.0], [2.7545, 2.7545, 0.0], [0.0, 0.0, 3.81286], [2.7545, 2.7545, 3.81286], [2.7545, 0.0, 1.90643], [0.0, 2.7545, 1.90643], [2.7545, 0.0, 5.71929], [0.0, 2.7545, 5.71929]]}, "structure_after_relaxing_A": {"symbols": ["O", "O", "O", "O", "O", "O", "O", "O", "O", "O", "O", "O", "Al", "Ga", "Ga", "Al", "La", "La", "La", "La"], "cell": [[5.509, 0.0, 0.0], [0.0, 5.509, 0.0], [0.006228, 0.0, 7.582002]], "positions": [[1.353751, 1.355447, 7.341765], [4.156719, 1.35031, 0.240166], [1.358508, 4.15869, 7.341836], [4.161476, 4.153553, 0.240236], [0.335605, 0.000958, 1.863318], [2.422009, 2.755458, 1.927683], [1.405333, 1.40419, 4.031167], [4.105138, 1.399053, 3.550764], [1.41009, 4.109947, 4.031237], [4.109895, 4.10481, 3.550835], [5.179623, -0.000958, 5.718684], [3.093219, 2.753542, 5.654319], [-0.0, 0.0, -0.0], [2.7545, 2.7545, -0.0], [0.003114, 0.0, 3.791001], [2.757614, 2.7545, 3.791001], [2.770604, -0.002282, 1.896301], [-0.01299, 2.752218, 1.8947], [2.744624, 0.002282, 5.685701], [0.019218, 2.756782, 5.687302]]}}], "superlattice": {"thicknesses_A": {"KTaO₃": 22.1, "LaAl₀.₅Ga₀.₅O₃": 24.6}, "atoms_held": [1, 3, 6, 8, 11, 14, 17, 20, 23, 26, 29, 31, 34, 36, 39, 42, 45, 48, 51, 53, 56, 59, 63, 66, 70, 73, 76, 79, 82, 85, 89, 92, 95, 98, 102, 105, 108, 111, 115, 118], "structure_before_relaxing_A": {"symbols": ["O", "O", "O", "O", "O", "O", "O", "O", "O", "O", "O", "O", "O", "O", "O", "O", "O", "O", "O", "O", "O", "O", "O", "O", "O", "O", "O", "O", "O", "O", "O", "O", "O", "Ta", "Ta", "Ta", "Ta", "Ta", "Ta", "Ta", "Ta", "Ta", "Ta", "Ta", "K", "K", "K", "K", "K", "K", "K", "K", "K", "K", "K", "O", "O", "O", "O", "O", "O", "O", "O", "O", "O", "O", "O", "O", "O", "O", "O", "O", "O", "O", "O", "O", "O", "O", "O", "O", "O", "O", "O", "O", "O", "O", "O", "O", "O", "O", "O", "O", "O", "O", "Al", "Al", "Al", "Ga", "Ga", "Ga", "Ga", "Ga", "Ga", "Ga", "Al", "Al", "Al", "La", "La", "La", "La", "La", "La", "La", "La", "La", "La", "La", "La", "La"], "cell": [[5.509, 0.0, 0.0], [0.0, 5.509, 0.0], [0.020241, 0.0, 46.784116]], "positions": [[1.394335, 1.380402, 46.783114], [1.374094, 1.380402, 8.050856], [1.374094, 1.380402, 16.102714], [4.128594, 1.374098, 8.052861], [4.128594, 1.374098, 16.104719], [1.400647, 4.134902, 46.783114], [1.380406, 4.134902, 8.050856], [1.380406, 4.134902, 16.102714], [4.134906, 4.128598, 8.052861], [4.134906, 4.128598, 16.104719], [0.001052, 0.000181, 2.012965], [5.510052, 0.000181, 10.064823], [5.510052, 0.000181, 18.116681], [2.753448, 2.754681, 2.012965], [2.753448, 2.754681, 10.064823], [2.753448, 2.754681, 18.116681], [1.374094, 1.380402, 4.026932], [1.374094, 1.380402, 12.07879], [1.374094, 1.380402, 20.130648], [4.128594, 1.374098, 4.024926], [4.128594, 1.374098, 12.076784], [4.128594, 1.374098, 20.128642], [1.380406, 4.134902, 4.026932], [1.380406, 4.134902, 12.07879], [1.380406, 4.134902, 20.130648], [4.134906, 4.128598, 4.024926], [4.134906, 4.128598, 12.076784], [4.134906, 4.128598, 20.128642], [5.507948, 5.508819, 6.038894], [5.507948, 5.508819, 14.090752], [2.755552, 2.754319, 6.038894], [2.755552, 2.754319, 14.090752], [2.755552, 2.754319, 22.14261], [0.0, 0.0, -0.0], [5.509, 0.0, 8.051858], [5.509, 0.0, 16.103716], [2.7545, 2.7545, 8.051858], [2.7545, 2.7545, 16.103716], [5.509, 0.0, 4.025929], [5.509, 0.0, 12.077787], [5.509, 0.0, 20.129645], [2.7545, 2.7545, 4.025929], [2.7545, 2.7545, 12.077787], [2.7545, 2.7545, 20.129645], [2.754632, 5.508994, 2.012965], [2.754632, 5.508994, 10.064823], [2.754632, 5.508994, 18.116681], [5.508868, 2.754494, 2.012965], [5.508868, 2.754494, 10.064823], [5.508868, 2.754494, 18.116681], [2.754368, 6e-06, 6.038894], [2.754368, 6e-06, 14.090752], [5.509132, 2.754506, 6.038894], [5.509132, 2.754506, 14.090752], [5.509132, 2.754506, 22.14261], [1.34908, 1.355447, 23.797873], [1.355308, 1.355447, 31.379875], [1.361536, 1.355447, 38.961877], [4.158276, 1.35031, 24.278276], [4.164504, 1.35031, 31.860278], [4.170732, 1.35031, 39.44228], [4.156719, 1.35031, 0.240166], [1.353837, 4.15869, 23.797944], [1.360065, 4.15869, 31.379946], [1.366293, 4.15869, 38.961948], [4.163033, 4.153553, 24.278346], [4.169261, 4.153553, 31.860348], [4.175489, 4.153553, 39.44235], [4.161476, 4.153553, 0.240236], [0.337162, 0.000958, 25.901428], [0.34339, 0.000958, 33.48343], [0.349618, 0.000958, 41.065432], [2.423566, 2.755458, 25.965793], [2.429794, 2.755458, 33.547795], [2.436022, 2.755458, 41.129797], [1.40689, 1.40419, 28.069277], [1.413118, 1.40419, 35.651279], [1.419346, 1.40419, 43.233281], [4.106695, 1.399053, 27.588874], [4.112923, 1.399053, 35.170876], [4.119151, 1.399053, 42.752878], [1.411647, 4.109947, 28.069347], [1.417875, 4.109947, 35.651349], [1.424103, 4.109947, 43.233351], [4.111452, 4.10481, 27.588945], [4.11768, 4.10481, 35.170947], [4.123908, 4.10481, 42.752949], [5.174952, 5.508042, 22.174792], [5.18118, 5.508042, 29.756794], [5.187408, 5.508042, 37.338796], [5.193636, 5.508042, 44.920798], [3.094776, 2.753542, 29.692429], [3.101004, 2.753542, 37.274431], [3.107232, 2.753542, 44.856433], [5.510557, 0.0, 24.03811], [5.516785, 0.0, 31.620112], [5.523013, 0.0, 39.202114], [2.756057, 2.7545, 24.03811], [2.762285, 2.7545, 31.620112], [2.768513, 2.7545, 39.202114], [2.7545, 2.7545, 0.0], [5.513671, 0.0, 27.829111], [5.519899, 0.0, 35.411113], [5.526127, 0.0, 42.993115], [2.759171, 2.7545, 27.829111], [2.765399, 2.7545, 35.411113], [2.771627, 2.7545, 42.993115], [2.772161, 5.506718, 25.934411], [2.778389, 5.506718, 33.516413], [2.784617, 5.506718, 41.098415], [5.497567, 2.752218, 25.93281], [5.503795, 2.752218, 33.514812], [5.510023, 2.752218, 41.096814], [2.739953, 0.002282, 22.141809], [2.746181, 0.002282, 29.723811], [2.752409, 0.002282, 37.305813], [2.758637, 0.002282, 44.887815], [0.020775, 2.756782, 29.725412], [0.027003, 2.756782, 37.307414], [0.033231, 2.756782, 44.889416]]}, "structure_after_relaxing_A": {"symbols": ["O", "O", "O", "O", "O", "O", "O", "O", "O", "O", "O", "O", "O", "O", "O", "O", "O", "O", "O", "O", "O", "O", "O", "O", "O", "O", "O", "O", "O", "O", "O", "O", "O", "Ta", "Ta", "Ta", "Ta", "Ta", "Ta", "Ta", "Ta", "Ta", "Ta", "Ta", "K", "K", "K", "K", "K", "K", "K", "K", "K", "K", "K", "O", "O", "O", "O", "O", "O", "O", "O", "O", "O", "O", "O", "O", "O", "O", "O", "O", "O", "O", "O", "O", "O", "O", "O", "O", "O", "O", "O", "O", "O", "O", "O", "O", "O", "O", "O", "O", "O", "O", "Al", "Al", "Al", "Ga", "Ga", "Ga", "Ga", "Ga", "Ga", "Ga", "Al", "Al", "Al", "La", "La", "La", "La", "La", "La", "La", "La", "La", "La", "La", "La", "La"], "cell": [[5.509, 0.0, 0.0], [0.0, 5.509, 0.0], [0.020241, 0.0, 46.784116]], "positions": [[1.379335, 1.377359, 46.547124], [1.374094, 1.380402, 8.050856], [1.387088, 1.364109, 16.089023], [4.128594, 1.374098, 8.052861], [4.139613, 1.382129, 16.112888], [1.413289, 4.142257, 46.551026], [1.380406, 4.134902, 8.050856], [1.36692, 4.117503, 16.091086], [4.134906, 4.128598, 8.052861], [4.123485, 4.135705, 16.105524], [0.081646, -0.00557, 2.03506], [5.510052, 0.000181, 10.064823], [5.537836, -0.006359, 18.113257], [2.679495, 2.746407, 2.047562], [2.753448, 2.754681, 10.064823], [2.72451, 2.756934, 18.108783], [1.370696, 1.365292, 4.070509], [1.374094, 1.380402, 12.07879], [1.240414, 1.510628, 20.162014], [4.135934, 1.365971, 4.011853], [4.128594, 1.374098, 12.076784], [3.943402, 1.178111, 20.125476], [1.369156, 4.130864, 4.069267], [1.380406, 4.134902, 12.07879], [1.581564, 4.329306, 20.247832], [4.135446, 4.132178, 4.010675], [4.134906, 4.128598, 12.076784], [4.294208, 3.970686, 20.06698], [5.492689, 5.505624, 6.055184], [5.507948, 5.508819, 14.090752], [2.765508, 2.752056, 6.056329], [2.755552, 2.754319, 14.090752], [2.857636, 2.740606, 22.058762], [-0.03216, -0.011662, 0.132691], [5.509, 0.0, 8.051858], [5.511237, -0.003844, 16.099583], [2.7545, 2.7545, 8.051858], [2.752963, 2.75164, 16.08838], [5.510837, -0.005332, 4.104502], [5.509, 0.0, 12.077787], [5.502099, -0.007772, 20.141361], [2.745922, 2.74903, 3.970448], [2.7545, 2.7545, 12.077787], [2.762617, 2.749059, 20.119691], [2.75975, 5.499246, 2.017902], [2.754632, 5.508994, 10.064823], [2.754452, 5.49936, 18.080025], [5.493659, 2.744405, 2.019584], [5.508868, 2.754494, 10.064823], [5.508562, 2.739606, 18.076046], [2.754008, -0.002669, 6.048001], [2.754368, 6e-06, 14.090752], [5.506401, 2.751646, 6.047958], [5.509132, 2.754506, 14.090752], [5.523012, 2.750638, 22.228652], [1.449651, 1.269531, 23.940797], [1.355308, 1.355447, 31.379875], [1.351883, 1.368055, 38.959134], [4.158036, 1.326889, 24.214248], [4.164504, 1.35031, 31.860278], [4.164057, 1.345071, 39.428542], [4.109277, 1.346577, 0.021486], [1.41399, 4.191925, 23.947374], [1.360065, 4.15869, 31.379946], [1.376912, 4.170534, 38.960996], [4.125739, 4.203141, 24.199922], [4.169261, 4.153553, 31.860348], [4.183518, 4.148528, 39.429629], [4.157667, 4.092941, 0.027322], [0.26997, 0.002355, 25.927866], [0.34339, 0.000958, 33.48343], [0.341957, -0.002562, 41.03242], [2.475289, 2.755461, 25.989457], [2.429794, 2.755458, 33.547795], [2.449294, 2.742253, 41.110099], [1.371388, 1.443555, 28.058608], [1.413118, 1.40419, 35.651279], [1.482039, 1.329802, 43.180847], [4.07305, 1.356937, 27.624661], [4.112923, 1.399053, 35.170876], [4.185097, 1.457213, 42.750626], [1.468773, 4.157886, 28.061557], [1.417875, 4.109947, 35.651349], [1.353151, 4.040829, 43.17704], [4.175498, 4.042347, 27.615809], [4.11768, 4.10481, 35.170947], [4.06257, 4.167045, 42.746781], [5.378284, 5.503958, 22.093675], [5.188201, 5.499442, 29.76549], [5.187408, 5.508042, 37.338796], [5.268735, 5.502849, 44.848767], [3.088474, 2.746075, 29.702819], [3.101004, 2.753542, 37.274431], [3.050697, 2.761367, 44.818644], [5.549985, -0.007731, 24.062859], [5.516785, 0.0, 31.620112], [5.521068, 0.002766, 39.183733], [2.746125, 2.747164, 24.064651], [2.762285, 2.7545, 31.620112], [2.771413, 2.757528, 39.189545], [2.754079, 2.743083, 0.075652], [5.504328, -0.002007, 27.842226], [5.519899, 0.0, 35.411113], [5.539192, -0.004033, 42.929582], [2.775386, 2.751297, 27.84155], [2.765399, 2.7545, 35.411113], [2.758543, 2.749639, 42.972594], [2.747458, 5.492076, 25.974952], [2.778389, 5.506718, 33.516413], [2.783521, 5.525611, 41.072207], [5.506517, 2.737894, 25.893359], [5.503795, 2.752218, 33.514812], [5.516642, 2.768299, 41.071505], [2.784696, -0.007271, 22.389397], [2.747773, 0.018292, 29.730635], [2.752409, 0.002282, 37.305813], [2.772321, -0.023884, 44.845784], [0.021002, 2.771084, 29.709966], [0.027003, 2.756782, 37.307414], [-0.00919, 2.735982, 44.847077]]}}, "run_times": ["r²SCAN relaxation of a strained layer in the DFT code, 4 runs (20 atoms): 25 to 86 s each on 16 vCPUs (AMD EPYC, Intel Xeon).", "r²SCAN bands and permittivity of a strained layer in the DFT code, 2 runs (20 atoms): 50 to 93 s each on 16 vCPUs (AMD EPYC, Intel Xeon).", "r²SCAN, HSE06, dielectric-dependent hybrid and spin–orbit levels of a strained layer in the DFT code, 2 runs (20 atoms): 155 to 190 s each on 16 vCPUs (AMD EPYC, Intel Xeon).", "r²SCAN relaxation of the superlattice (120 atoms): 226 s on 16 vCPUs (Intel Xeon)."]}